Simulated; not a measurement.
{"formula": "MnCr2TeO8", "space_group": "Cmmm", "property": "magnetic ground state among collinear orders", "method": {"name": "r²SCAN+U (U = 1.7 eV on Mn and 1 eV on Cr)", "program": "dft", "known_error": "On oxides and halides with a U in our tests, it told rightly whether a magnet has a net moment or is an antiferromagnet in 158 of 184, missed measured ordered moments by 0.3 μB on average, and gave an order to 10 of 11 that really have none. Its competing phases and elements may have used one too. Put on one zero, their energies agreed within 0.13 meV per atom in nine of ten, but about one magnetic run in fifty ended in another state."}, "notes": ["The moments are spins alone, and a site's is that within a sphere whose radius is about 0.4 of its atom's shortest bond.", "A label such as O3 counts that element's sites, in the structure's order.", "The values with spin–orbit coupling rest on a further run, with no atom moved and the spins started along c. All the others leave it out.", "In our tests on oxides, the gap in r²SCAN with a U missed measured ones by 0.5 eV on average, and was about as often too wide as too narrow."], "caution": "Some of these results are doubtful; see the notes after them.", "structure": {"cell": {"a": 6.288, "b": 6.47, "c": 5.986}, "sites": [["Mn", "2a", 0, 0, 0], ["Cr", "4l", 0, 0.5, 0.2406], ["Te", "2d", 0, 0, 0.5], ["O", "4g", 0.2971, 0, 0], ["O", "4h", 0.302, 0, 0.5], ["O", "8n", 0, 0.1908, 0.2499]], "relaxed_in": "r²SCAN+U (U = 1.7 eV on Mn and 1 eV on Cr)", "starting_structure": "a calculated one from the Alexandria database"}, "values": {"magnetic_order": "antiferromagnetic", "kind_of_order_is_decided_in_this_method": true, "net_moment_μB_per_formula_unit": 0.0, "site_moments_μB": {"Mn": [2.55, -2.55], "Cr": [2.34, -2.34], "O3": [0.03, -0.03]}, "with_spin_orbit": {"sizes_of_spin_moments_μB": {"Mn": 2.55, "Cr": 2.34}}, "without_it_on_the_same_k_points": {"sizes_of_spin_moments_μB": {"Mn": 2.55, "Cr": 2.34}}, "list_of_orders": [{"order": "the ground state's order (spins opposed in none of the Cr–Cr pairs at 2.90 Å, none at 3.10 Å, all of the Cr–Mn pairs at 3.47 Å and all of the Mn–Mn pairs at 4.52 Å)", "energy_meV_per_magnetic_atom": -18.2}, {"order": "spins opposed in none of the Cr–Cr pairs at 2.90 Å, all at 3.10 Å, all of the Cr–Mn pairs at 3.47 Å and all of the Mn–Mn pairs at 4.52 Å", "energy_meV_per_magnetic_atom": -16.8}, {"order": "spins opposed in all of the Cr–Cr pairs at 2.90 Å, all at 3.10 Å, half of the Cr–Mn pairs at 3.47 Å and half of the Mn–Mn pairs at 4.52 Å", "energy_meV_per_magnetic_atom": -13.7}, {"order": "Cr opposed to Mn (spins opposed in none of the Cr–Cr pairs at 2.90 Å, none at 3.10 Å, all of the Cr–Mn pairs at 3.47 Å and none of the Mn–Mn pairs at 4.52 Å)", "energy_meV_per_magnetic_atom": -2.4}, {"order": "parallel spins", "energy_meV_per_magnetic_atom": 0}]}, "ground_state": {"method": "r²SCAN+U", "program": "dft", "energy_above_hull_meV_per_atom": 36}, "notes_on_the_results": {"notes": ["By their coarse meshes of k-points, the list's energies can be several meV off.", "Spins are parallel out to 3.11 Å, and opposed in all of the Cr–Mn pairs at 3.46 Å and in none at 3.54 Å. The spins form alternating (100) layers, 3.1 Å apart.", "This is the lowest state found from 14 collinear starts. The list's distances and energies, per Mn or Cr atom, are from rougher runs with fewer k-points, on the structure relaxed from parallel spins. With the two compared states relaxed and with the full k-points, this state lies 24 meV per Mn or Cr atom below parallel spins. In rougher runs, whose k-points may differ, another magnetic order has nearly the lowest one's energy, and a gap in r²SCAN+U that is about 0.3 eV wider. The list leaves out further states, from −13.6 up. In the list, the states at −2.4 and 0 are metals.", "The electrons with a U may settle in several states, and this is the lowest that a search found in this cell."]}}